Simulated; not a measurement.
{"formula": "MnWO4", "space_group": "P2/c", "property": "how the gap and the moments change with volume and pressure", "method": {"name": "a calculation under pressure, starting from the crystal as relaxed in vdW-DF2", "program": "VASP 6.6.1", "run_in": "vdW-DF2", "as_run": ["VASP calculated the response to pressure, in vdW-DF2."], "in_general": "The crystal is held at 2% less and more volume, or 1% if its gap is narrow, with its shape and atoms relaxed, in the ground state's own method and magnetic order. The gap is that method's own, and not a hybrid's. No slope counts where the two sides differ widely, as when another band edge or spin state takes over. Our DFT code or VASP gives each cell's forces, stress, moments and levels. Our DFT code relaxes the atoms, and our own scripts do so for VASP, whose stress they correct for its cutoff. They also choose the cells and take differences."}, "structure": {"cell": {"a": 4.848, "b": 5.911, "c": 5.103, "beta": 90.93}, "sites": [["Mn", "2e", 0, 0.1805, 0.25], ["W", "2f", 0.5, 0.6799, 0.25], ["O", "4g", 0.2455, 0.1274, 0.6005], ["O", "4g", 0.286, 0.3933, 0.0595]], "relaxed_in": "vdW-DF2", "starting_structure": "a measured one from the Crystallography Open Database"}, "values": {"gap's_slope_with_the_logarithm_of_the_volume_in_eV": 4.14, "gap's_slope_with_pressure_in_meV_per_GPa": -37.1, "least_direct_gap's_slope_with_the_logarithm_of_the_volume_in_eV": 4.09, "growth_of_the_moments_for_1%_more_volume_in_%": 0.26, "bulk_modulus_under_hydrostatic_pressure_in_GPa": 112}, "notes_on_the_results": {"notes": ["VASP calculated the response to pressure, in vdW-DF2.", "Under pressure: with 2% less and more volume (steps of 0.02 in ln V), and the shape and atoms relaxed, in the same magnetic order, the pressure changes by +2.38 and −2.09 GPa, which is a bulk modulus of 112 GPa. Each 1% of volume changes a by 0.37%, b by 0.47% and c by 0.16%.", "The vdW-DF2 gap changes by −81 meV when squeezed and by +85 meV when stretched, so dE/d ln V is 4.14 eV and dE/dP is −37.1 meV per GPa.", "The least direct gap changes by −81 meV when squeezed and by +82 meV when stretched, so its dE/d ln V is 4.09 eV and its dE/dP is −36.6 meV per GPa.", "The integral of the spin density's size, which is 0.79 μB per atom, changes by −0.54% when squeezed and by +0.49% when stretched, so d ln m/d ln V is 0.26."]}, "run_times": {"this_calculation": ["The learned potential PET-OMat, finite-difference Hessian to precondition DFT's relaxation, 9 runs (24 atoms): 11 to 13 s each on 4 vCPUs (AMD EPYC), summing to 1.8 min.", "VASP, vdW-DF2 relaxation in a fixed cell, 9 runs (24 atoms, 128 k-points, spin-polarised): from 13 min (2 steps) to 28 min (3 steps) on 32 vCPUs, summing to 2.9 h.", "VASP, vdW-DF2 single point with band energies, 3 runs (24 atoms, 128 k-points, spin-polarised): from 29 min to 34 min (both of those: bands at 58 k-points) on 32 vCPUs, summing to 93 min.", "Together these used 142 vCPU-hours."]}}